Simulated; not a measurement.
{"formula": "AgInTeS4", "space_group": "Imma", "property": "large polarons", "method": {"name": "r²SCAN, by Fröhlich's model and Feynman's solution of it, from the band masses, the Born charges and the vibrations at Γ", "program": "dft", "known_error": "In our tests on six simple semiconductors and halides, the electrons' coupling lay within 20% of the value that follows from measurements in five (listed by Devreese, arXiv:cond-mat/0004497) and was half of it in CuCl (whose measured phonon we took from memory), and holes, edges of d or f bands and compounds of Pb, Bi or Po weren't tested."}, "notes": ["The values leave out spin–orbit coupling.", "The remaining notes are on the crystal's structure and ground state.", "r²SCAN puts Cu's and Ag's filled d levels too high, so such a compound's gap is typically 0.6 to 1.1 eV too narrow, and can close."], "caution": "Some of these results are doubtful; see the notes after them.", "values": {"electron_frohlich_coupling": null, "electron_polaron_binding_meV": null, "electron_polaron_mass_m_e": null, "hole_frohlich_coupling": null, "hole_polaron_binding_meV": null, "hole_polaron_mass_m_e": null, "mean_longitudinal_polar_phonon_meV": null}, "structure": {"cell": {"a": 7.687, "b": 7.766, "c": 11.108}, "sites": [["Ag", "4e", 0, 0.25, 0.6361], ["In", "4c", 0.25, 0.25, 0.25], ["Te", "4a", 0, 0, 0], ["S", "8h", 0, 0.0213, 0.2416], ["S", "8i", 0.2429, 0.25, 0.0088]], "relaxed_in": "r²SCAN", "starting_structure": "a calculated one from the Alexandria database"}, "ground_state": {"method": "r²SCAN", "program": "dft", "energy_above_hull_meV_per_atom": 35, "magnetic_order": "none"}, "notes_on_the_results": {"notes": ["A vibration at Γ is imaginary, at 99i cm⁻¹, so the crystal would distort. That vibration's kinetic energy is 60% S and 40% Te. The model can't be solved with that vibration. ε∞, which doesn't depend on the vibrations, is 9.97."]}, "run_times": {"this_property": ["r²SCAN DFPT Γ-point phonons, permittivity and Born charges with their ground state (14 atoms, 72 k-points, further k-points of its own for the field's response): 1.7 min on 16 vCPUs (Intel Xeon).", "r²SCAN single point with band energies, 2 runs (14 atoms, 72 k-points): 11 s (bands at 105 k-points) and 11 s (bands at 197 k-points) on 16 vCPUs.", "r²SCAN single point with band energies, 4 runs (14 atoms, 72 k-points): from 12 s (bands at 1 k-point) to 15 s (bands at 8 k-points) on 4 vCPUs (Intel Xeon), summing to 51 s.", "Together these used 37 vCPU-minutes."]}}